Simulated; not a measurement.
{"formula": "Rh5Cu", "space_group": "P4/mmm", "property": "relaxed structure and formation energy", "method": {"name": "r²SCAN", "program": "dft", "known_error": "On alloys and other crystals with few anions or none in our tests, it missed measured formation enthalpies by 0.05 eV per atom and volumes by 1.5% on average. Its competing phases and elements may have used any of our builds. Put on one zero, their energies agreed within 0.13 meV per atom in nine of ten, but about one magnetic run in fifty ended in another state."}, "notes": ["A learned potential took the relaxation's first steps, and DFT finished it. No distortion of lower symmetry was looked for, except any that an order of spins or orbitals brings, so the crystal may be unstable against one.", "The hull is built from a list of measured and predicted phases of these elements, in the same method. Most of those were relaxed by a learned potential and then loosely by DFT, which in a few left the potential's cell as it was.", "In our tests the cohesive energies of 22 transition metals missed by 0.4 eV per atom on average, and a compound carries its elements' errors in proportion.", "The states at the Fermi level are averaged over about 0.1 eV.", "A label such as Rh1 counts that element's sites, in the structure's order.", "The formation energy is relative to fcc Rh and fcc Cu.", "Our list of phases has no other structure of this formula, so none was compared."], "values": {"formation_energy_eV_per_atom": 0.035, "energy_above_hull_meV_per_atom": 35, "cohesive_energy_eV_per_atom": 5.15, "band_gap_eV": 0.0, "states_at_fermi_level_per_eV_per_atom": 1.26, "unenhanced_sommerfeld_coefficient_mJ_per_K2_per_mol_of_atoms": 2.98, "density_g_per_cm3": 11.93, "volume_Å3_per_atom": 13.41, "magnetic_order": "none", "dimensions_of_bonding": 3, "is_polar": false, "nearest_neighbours_Å": {"Rh–Cu": 2.62, "Rh–Rh": 2.66}, "neighbours": {"Rh1": "12 Rh (4 at 2.69 and 8 at 2.70 Å) [cuboctahedron]", "Rh2": "4 Cu at 2.62 Å and 8 Rh (4 at 2.66 and 4 at 2.69 Å) [cuboctahedron]", "Rh3": "12 Rh (4 at 2.66, 4 at 2.69 and 4 at 2.70 Å) [cuboctahedron]", "Cu": "8 Rh at 2.62 Å and 4 Cu at 2.69 Å [cuboctahedron]"}, "lowest_mixture_of_other_formulas": [{"formula": "Rh", "share_of_atoms": 0.833}, {"formula": "Cu", "share_of_atoms": 0.167}], "energy_above_that_mixture_meV_per_atom": 35}, "structure": {"cell": {"a": 2.688, "c": 11.131}, "sites": [["Rh", "1a", 0, 0, 0], ["Rh", "2g", 0, 0, 0.3382], ["Rh", "2h", 0.5, 0.5, 0.1716], ["Cu", "1d", 0.5, 0.5, 0.5]], "relaxed_in": "r²SCAN", "before_relaxation": {"source": "a calculated one from the Alexandria database", "space_group": "P4/mmm", "cell": {"a": 2.726, "c": 11.255}, "sites": [["Rh", "1a", 0, 0, 0], ["Rh", "2g", 0, 0, 0.3382], ["Rh", "2h", 0.5, 0.5, 0.1712], ["Cu", "1d", 0.5, 0.5, 0.5]]}}, "notes_on_the_results": {"notes": ["No lower state came from starting with parallel or opposed spins."]}, "run_times": {"relaxation_and_ground_state": ["The learned potential PET-MAD, first guess at the structure, which DFT may not use (6 atoms): 12 s on 4 vCPUs (AMD EPYC).", "r²SCAN single point, 17 runs: from 7 s (6 atoms, 392 k-points, light settings) to 38 s (12 atoms, 196 k-points, spin-polarised, light settings) on 4 vCPUs (AMD EPYC), summing to 5.4 min.", "r²SCAN relaxation (6 atoms, 484 k-points, 4 steps): 12 s on 4 vCPUs (AMD EPYC).", "r²SCAN single point with band energies (6 atoms, 600 k-points, bands at 255 k-points): 33 s on 4 vCPUs (AMD EPYC).", "Together these used 25 vCPU-minutes."]}}